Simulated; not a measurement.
{"film": "amorphous GeSe", "gas": "H₂", "bond": "Ge–Se", "reaction": "Ge–Se + H₂ → Ge–H + H–Se", "method": "Plane-wave PAW DFT in VASP 6.6.1, at Γ, in fixed periodic cells with one molecule and no spin. The learned potential PET-MAD, with D3(BJ), proposed paths from each bond's roomiest sides, chose the bonds that DFT repeats, and chose the optimiser's steps. r²SCAN+rVV10 converged every minimum and saddle on its own forces at 400 eV, and relaxed down both sides of each saddle. Vibrations, and the energies that an outcome or a doubt quotes, are also at those settings. The other energies are single points at those structures, at 600 eV and with harder PAW datasets for most non-metals, in r²SCAN+rVV10, r²SCAN, rev-vdW-DF2 and PBE0-D3(BJ), of which the last three may prefer other structures. The top and the products were also tried as a triplet and with opposed spins, in r²SCAN+rVV10.", "cells": "The film is modelled by 6 periodic cells, with no surface, which were chosen from 10 for a low energy and a wide gap. First a learned NEP potential quenched them from the melt at a median of about 0.5 K/ps under 0.3 GPa, and the learned PET-MAD-S 1.6 annealed those. r²SCAN, in an earlier build of our DFT code, then aged each by keeping whichever of over 100 local disturbances lowered it, and r²SCAN+rVV10 relaxed it to zero stress. This record uses 3 of them, with their atoms relaxed again in VASP.", "atoms_in_a_cell": {"Ge": 52, "Se": 52}, "check_against_measurements": "These reactions missed our check against the literature, which is thin, and covers only H₂O and H₂ at Si–O, Ge–O, Si–Si and Si–N. With zero-point energies, r²SCAN+rVV10's lowest energies of reaction were 0.5 to 1.6 eV under four measured enthalpies, in silica, a sodium silicate and amorphous silicon, with one sign right. That mean error of 1.1 eV, or 530% of their size, misses both our first mark of 35% and the looser 0.3 eV that replaced it. Looking afterwards, we found each measured value between our lowest and typical ones, so these quickly made cells' most strained bonds are probably weaker than those that such measurements see. Only two of three measured orders were right, as H₂ came out harder to free from silicon than from its nitride. Two barriers met their mark of 25% on average, which says little: H₂'s release from silicon was 36% too high, and SiO₂'s typical barrier for H₂O matched a value that a model only extrapolates from the growth of cracks.", "known_errors": "In 14 such reactions of small molecules, all four functionals put the top too low against CCSD(T), by 0.16 to 0.23 eV on average (12 to 18%). So their agreement doesn't bound the error, and a rate may be 10³ to 10⁴ times too high at 25 °C, though tunnelling would raise the true one. Their energies of reaction were 0.03 to 0.05 eV off (4 to 8%). At 26 bonds in films, none of them a sulphide or selenide, our second DFT code agreed in r²SCAN+rVV10 to about 0.01 eV (1 to 2%). So did a 2×2×2 mesh, but for In₂O₃ and silicon's Si–Si, where it was 0.05 to 0.08 eV higher (3 to 13%). The search can miss the molecule's lowest pose near a bond, which leaves a barrier too low. The rest is by the learned potential. In a cell twice as wide, tops moved by 0.05 eV on average (3%) and products by 0.08 eV (13%), mostly down. The choice of random bonds leaves a typical value unsure by about 0.2 eV (11% of a top, and 27% of an energy of reaction), and a lowest value depends on these cells' few most strained bonds. In eight cases of silicon's compounds with no metal, a search with twice the effort moved no lowest or median top or energy of reaction by over 0.07 eV (7% of their mean size).", "definitions": "The molecule H–Y splits across one of the film's bonds M–X, to give M–Y and X–H. Here M is Ge, X is Se, and Y is the molecule's other H. Energies over the free gas include the strain of making room in a cell of fixed volume, which a surface would spare, and which can outweigh the bonds' own energies in a dense film or for a large molecule. The molecule reacts alone, inside the film. A second molecule, a surface, a charge or a radical can lower the barrier greatly. Other reactions, as where H goes to an atom that isn't bonded to M, weren't searched, and may be easier or end lower. These products too may lie lower once they have moved further apart. The top is the path's highest saddle, and the barrier counts from the lowest minimum found before it, which is usually the intact molecule near the bond or bound to M. Its way through the film to that minimum isn't included, and may be the slower step. The potential also proposed other forms of the molecule and of the products near the path's two ends, and the ways between those and the path weren't followed. The energy of reaction is that of the products' lowest form found. Where the film relaxed lower once the gas was taken away, energies count from that. Rates are for one bond, by harmonic transition-state theory, with no tunnelling or back reaction. Only the molecule, M, X and X's own H vibrate, none more softly than 60 cm⁻¹. A prefactor goes with the barrier as given, and so holds the zero-point term. The rate at 1 bar is the rate once there times the chance that a molecule is there, in equilibrium with an ideal gas, and free energies have each gas at 1 bar. The film needn't last at these temperatures.", "search": "The cells have 365 such bonds. The potential searched 24 at random, and 24 more whose tops or products were their cell's lowest in a quicker look at the rest. At the random ones it found a saddle at 11, other bonds reacting too or instead at 7, products that didn't last at 4 and no path at 2. Those counts aren't DFT's.", "summary_eV": {"the lowest top over the free gas": {"r²SCAN+rVV10": 0.85, "r²SCAN": 0.93, "rev-vdW-DF2": 0.91, "PBE0-D3(BJ)": 0.93, "note": "The path's stretches weren't all joined by saddles' own descents, so it may have a further hump."}, "the barrier at the bond with the lowest top": {"r²SCAN+rVV10": 0.83, "r²SCAN": 0.82, "rev-vdW-DF2": 0.87, "PBE0-D3(BJ)": 0.99, "note": "The path's stretches weren't all joined by saddles' own descents, so it may have a further hump."}, "the lowest energy of reaction": {"r²SCAN+rVV10": 0.09, "r²SCAN": 0.18, "rev-vdW-DF2": 0.22, "PBE0-D3(BJ)": 0.05}, "a typical top over the free gas": {"r²SCAN+rVV10": 1.86, "r²SCAN": 1.96, "rev-vdW-DF2": 1.77, "PBE0-D3(BJ)": 1.87, "note": "It's over 3 bonds. The potential found a path of this reaction's own at only 11 of 24 random bonds. M and X stay bonded at 1 of them. A doubt at one of them: With the gas taken from the path's start, the film relaxes to a form 0.46 eV over its first, so energies over the bare film may be too high by as much, and the barrier off by as much."}, "a typical barrier": {"r²SCAN+rVV10": 1.56, "r²SCAN": 1.57, "rev-vdW-DF2": 1.47, "PBE0-D3(BJ)": 1.66, "note": "It's over 3 bonds. The potential found a path of this reaction's own at only 11 of 24 random bonds. M and X stay bonded at 1 of them. A doubt at one of them: With the gas taken from the path's start, the film relaxes to a form 0.46 eV over its first, so energies over the bare film may be too high by as much, and the barrier off by as much."}, "a typical energy of reaction": {"r²SCAN+rVV10": 1.19, "r²SCAN": 1.29, "rev-vdW-DF2": 1.2, "PBE0-D3(BJ)": 1.15, "note": "It's over 3 bonds. The potential found a path of this reaction's own at only 11 of 24 random bonds. M and X stay bonded at 1 of them. A doubt at one of them: With the gas taken from the path's start, the film relaxes to a form 0.46 eV over its first, so energies over the bare film may be too high by as much, and the barrier off by as much."}}, "methods_agree_on": {"the sign of the lowest energy of reaction": true, "the sign of a typical energy of reaction": true, "the order of the bonds' tops": false, "the order of their energies of reaction": true}, "bonds": [{"cell": 1, "atoms_M_and_X": [16, 58], "chosen_for": "being typical", "outcome": "The path has one saddle. The barrier counts from another minimum of the molecule's, which lies 0.41 eV under the path's start. The products' lowest form is 0.07 eV under the path's own end. M and X stay bonded in the products.", "over_the_free_gas_and_the_bare_film_eV": {"before the top": {"r²SCAN+rVV10": 0.23, "r²SCAN": 0.32, "rev-vdW-DF2": 0.26, "PBE0-D3(BJ)": 0.14}, "top": {"r²SCAN+rVV10": 1.66, "r²SCAN": 1.76, "rev-vdW-DF2": 1.7, "PBE0-D3(BJ)": 1.62}, "products": {"r²SCAN+rVV10": 1.16, "r²SCAN": 1.25, "rev-vdW-DF2": 1.21, "PBE0-D3(BJ)": 1.1}}, "barrier_eV": {"r²SCAN+rVV10": 1.44, "r²SCAN": 1.44, "rev-vdW-DF2": 1.43, "PBE0-D3(BJ)": 1.48}, "r²SCAN+rVV10": {"zero-point_energies_to_add_eV": {"before the top": 0.1, "top": 0.04, "products": 0.11}, "top's_imaginary_wavenumber_with_the_rest_of_the_film_held_per_cm": 872, "bare_film": {"M's_neighbours_Å": "Se 2.48, Se 2.52, Se 2.72", "X's_neighbours_Å": "Ge 2.41, Ge 2.52", "angles_at_X_from_M_degrees": [109], "distances_Å": {"M–X": 2.52}, "Bader_charges": {"M": 0.7, "X": -0.66}, "gap_at_Γ_eV": {"r²SCAN+rVV10": 1.0, "PBE0-D3(BJ)": 1.99}}, "before the top": {"distances_Å": {"M–X": 2.52, "M–Y": 2.95, "Y–H": 0.75, "X–H": 2.64}, "Bader_charges": {"M": 0.71, "X": -0.66, "Y": 0.0, "H": -0.05}, "Y's_neighbours_Å": "H 0.75", "gap_at_Γ_eV": {"r²SCAN+rVV10": 0.99, "PBE0-D3(BJ)": 1.98}}, "top": {"distances_Å": {"M–X": 2.83, "M–Y": 1.66, "Y–H": 1.26, "X–H": 1.65}, "Bader_charges": {"M": 0.75, "X": -0.46, "Y": -0.3, "H": 0.1}, "gap_at_Γ_eV": {"r²SCAN+rVV10": 1.01, "PBE0-D3(BJ)": 2.02}}, "products": {"distances_Å": {"M–X": 2.67, "M–Y": 1.58, "Y–H": 3.93, "X–H": 1.49}, "Bader_charges": {"M": 0.68, "X": -0.21, "Y": -0.34, "H": -0.05}, "Y's_neighbours_Å": "Ge 1.58", "gap_at_Γ_eV": {"r²SCAN+rVV10": 0.95, "PBE0-D3(BJ)": 1.94}}, "atoms_about_M_at_the_top_Å": "Ge(M) 0.00 0.00 0.00; H(Y) 0.41 0.72 1.43; H(H) -0.03 1.79 0.95; Se 2.16 0.77 -0.89; Se(X) -1.18 2.57 0.06; Ge -0.40 3.11 -2.20; Se 0.68 -0.14 3.96", "rates": {"25 °C": {"log10_prefactor_per_s": 13.9, "log10_rate_once_there_per_s": -10.4, "log10_rate_at_1_bar_per_s": -20.7, "its_range_over_the_methods": [-22.3, -20.0], "free_energy_of_reaction_eV": 1.56}, "400 °C": {"log10_prefactor_per_s": 13.2, "log10_rate_once_there_per_s": 2.4, "log10_rate_at_1_bar_per_s": -5.2, "its_range_over_the_methods": [-5.9, -4.8], "free_energy_of_reaction_eV": 2.0}, "900 °C": {"log10_prefactor_per_s": 12.9, "log10_rate_once_there_per_s": 6.7, "log10_rate_at_1_bar_per_s": 0.2, "its_range_over_the_methods": [-0.2, 0.4], "free_energy_of_reaction_eV": 2.58}}}, "doubts": ["Some of these results are doubtful; see the notes after them."], "notes_on_the_results": {"doubts": ["With the gas taken from the path's start, the film relaxes to a form 0.46 eV over its first, so energies over the bare film may be too high by as much, and the barrier off by as much."]}}, {"cell": 1, "atoms_M_and_X": [40, 79], "chosen_for": "a low top", "outcome": "The path has 2 saddles.", "over_the_free_gas_and_the_bare_film_eV": {"before the top": {"r²SCAN+rVV10": 0.01, "r²SCAN": 0.11, "rev-vdW-DF2": 0.04, "PBE0-D3(BJ)": -0.06}, "top": {"r²SCAN+rVV10": 0.85, "r²SCAN": 0.93, "rev-vdW-DF2": 0.91, "PBE0-D3(BJ)": 0.93}, "products": {"r²SCAN+rVV10": 0.72, "r²SCAN": 0.81, "rev-vdW-DF2": 0.77, "PBE0-D3(BJ)": 0.71}}, "barrier_eV": {"r²SCAN+rVV10": 0.83, "r²SCAN": 0.82, "rev-vdW-DF2": 0.87, "PBE0-D3(BJ)": 0.99}, "r²SCAN+rVV10": {"zero-point_energies_to_add_eV": {"before the top": 0.09, "top": 0.06, "products": 0.11}, "top's_imaginary_wavenumber_with_the_rest_of_the_film_held_per_cm": 39, "each_step's_start,_saddle_and_end_over_the_path's_start,_at_the_search's_settings,_eV": [[0.0, 0.36, 0.3], [0.43, 0.83, 0.7]], "bare_film": {"M's_neighbours_Å": "Se 2.53, Se 2.59, Ge 2.72", "X's_neighbours_Å": "Ge 2.35, Ge 2.53", "angles_at_X_from_M_degrees": [99], "distances_Å": {"M–X": 2.53}, "Bader_charges": {"M": 0.58, "X": -0.62}, "gap_at_Γ_eV": {"r²SCAN+rVV10": 1.0, "PBE0-D3(BJ)": 1.99}}, "before the top": {"distances_Å": {"M–X": 2.54, "M–Y": 5.47, "Y–H": 0.75, "X–H": 3.7}, "Bader_charges": {"M": 0.58, "X": -0.61, "Y": -0.06, "H": 0.03}, "Y's_neighbours_Å": "H 0.75", "gap_at_Γ_eV": {"r²SCAN+rVV10": 1.02, "PBE0-D3(BJ)": 2.01}}, "top": {"distances_Å": {"M–X": 3.96, "M–Y": 1.77, "Y–H": 0.95, "X–H": 1.78}, "Bader_charges": {"M": 0.53, "X": -0.54, "Y": -0.27, "H": 0.15}, "gap_at_Γ_eV": {"r²SCAN+rVV10": 1.05, "PBE0-D3(BJ)": 2.04}}, "products": {"distances_Å": {"M–X": 3.35, "M–Y": 1.63, "Y–H": 2.28, "X–H": 1.48}, "Bader_charges": {"M": 0.56, "X": -0.25, "Y": -0.37, "H": -0.02}, "Y's_neighbours_Å": "Ge 1.63", "gap_at_Γ_eV": {"r²SCAN+rVV10": 1.06, "PBE0-D3(BJ)": 2.06}}, "atoms_about_M_at_the_top_Å": "Ge(M) 0.00 0.00 0.00; H(Y) 0.44 -0.14 -1.71; H(H) 0.61 0.60 -2.29; Ge -0.73 -2.44 -0.24; Se 2.45 -0.74 0.34; Ge 2.52 -2.03 -1.86; Se(X) 0.60 2.03 -3.35; Ge -1.68 1.54 -3.76; Ge 2.80 2.12 -5.31", "rates": {"25 °C": {"log10_prefactor_per_s": 12.5, "log10_rate_once_there_per_s": -1.6, "log10_rate_at_1_bar_per_s": -8.0, "its_range_over_the_methods": [-9.5, -8.0], "free_energy_of_reaction_eV": 1.12}, "400 °C": {"log10_prefactor_per_s": 11.8, "log10_rate_once_there_per_s": 5.6, "log10_rate_at_1_bar_per_s": -0.2, "its_range_over_the_methods": [-0.8, -0.2], "free_energy_of_reaction_eV": 1.57}, "900 °C": {"log10_prefactor_per_s": 11.5, "log10_rate_once_there_per_s": 7.9, "log10_rate_at_1_bar_per_s": 2.6, "its_range_over_the_methods": [2.2, 2.6], "free_energy_of_reaction_eV": 2.16}}}, "doubts": ["Some of these results are doubtful; see the notes after them."], "notes_on_the_results": {"doubts": ["The path's stretches weren't all joined by saddles' own descents, so it may have a further hump."]}}, {"cell": 2, "atoms_M_and_X": [30, 82], "chosen_for": "being typical", "no_result": "r²SCAN+rVV10 gave no result here. The search hadn't ended after 133 DFT calculations."}, {"cell": 2, "atoms_M_and_X": [38, 83], "chosen_for": "a low top", "outcome": "The path has one saddle.", "over_the_free_gas_and_the_bare_film_eV": {"before the top": {"r²SCAN+rVV10": 0.02, "r²SCAN": 0.12, "rev-vdW-DF2": 0.03, "PBE0-D3(BJ)": -0.03}, "top": {"r²SCAN+rVV10": 0.93, "r²SCAN": 1.02, "rev-vdW-DF2": 0.98, "PBE0-D3(BJ)": 0.94}, "products": {"r²SCAN+rVV10": 0.38, "r²SCAN": 0.47, "rev-vdW-DF2": 0.52, "PBE0-D3(BJ)": 0.28}}, "barrier_eV": {"r²SCAN+rVV10": 0.91, "r²SCAN": 0.9, "rev-vdW-DF2": 0.94, "PBE0-D3(BJ)": 0.97}, "r²SCAN+rVV10": {"zero-point_energies_to_add_eV": {"before the top": 0.09, "top": 0.08, "products": 0.13}, "top's_imaginary_wavenumber_with_the_rest_of_the_film_held_per_cm": 146, "bare_film": {"M's_neighbours_Å": "Se 2.48, Ge 2.49, Ge 2.51, Se 2.52", "X's_neighbours_Å": "Ge 2.43, Ge 2.48", "angles_at_X_from_M_degrees": [86], "distances_Å": {"M–X": 2.48}, "Bader_charges": {"M": 0.43, "X": -0.54}, "gap_at_Γ_eV": {"r²SCAN+rVV10": 0.9, "PBE0-D3(BJ)": 1.92}}, "before the top": {"distances_Å": {"M–X": 2.49, "M–Y": 3.0, "Y–H": 0.75, "X–H": 2.82}, "Bader_charges": {"M": 0.44, "X": -0.54, "Y": 0.02, "H": -0.05}, "Y's_neighbours_Å": "H 0.75", "gap_at_Γ_eV": {"r²SCAN+rVV10": 0.92, "PBE0-D3(BJ)": 1.94}}, "top": {"distances_Å": {"M–X": 4.27, "M–Y": 1.96, "Y–H": 0.82, "X–H": 2.13}, "Bader_charges": {"M": 0.41, "X": -0.56, "Y": -0.18, "H": 0.12}, "gap_at_Γ_eV": {"r²SCAN+rVV10": 1.01, "PBE0-D3(BJ)": 2.02}}, "products": {"distances_Å": {"M–X": 3.64, "M–Y": 1.55, "Y–H": 4.07, "X–H": 1.48}, "Bader_charges": {"M": 0.48, "X": -0.17, "Y": -0.29, "H": -0.04}, "Y's_neighbours_Å": "Ge 1.55", "other_bonds_changed": {"made": {"Ge–Se": 1}}, "gap_at_Γ_eV": {"r²SCAN+rVV10": 0.92, "PBE0-D3(BJ)": 1.9}}, "atoms_about_M_at_the_top_Å": "Ge(M) 0.00 0.00 0.00; H(Y) 1.08 -1.64 -0.04; Ge -2.28 -0.68 0.51; Ge 1.45 1.50 1.34; H(H) 1.60 -1.80 -0.65; Se 0.70 1.06 -2.15; Ge 3.04 0.18 -2.66; Se(X) 2.91 -2.10 -2.31; Ge 0.76 -2.57 -3.74", "rates": {"25 °C": {"log10_prefactor_per_s": 12.4, "log10_rate_once_there_per_s": -3.0, "log10_rate_at_1_bar_per_s": -9.5, "its_range_over_the_methods": [-11.0, -9.5], "free_energy_of_reaction_eV": 0.79}, "400 °C": {"log10_prefactor_per_s": 12.1, "log10_rate_once_there_per_s": 5.3, "log10_rate_at_1_bar_per_s": -0.4, "its_range_over_the_methods": [-1.1, -0.4], "free_energy_of_reaction_eV": 1.24}, "900 °C": {"log10_prefactor_per_s": 12.0, "log10_rate_once_there_per_s": 8.1, "log10_rate_at_1_bar_per_s": 2.8, "its_range_over_the_methods": [2.4, 2.8], "free_energy_of_reaction_eV": 1.83}}}}, {"cell": 3, "atoms_M_and_X": [17, 56], "chosen_for": "low products", "outcome": "The path has one saddle.", "over_the_free_gas_and_the_bare_film_eV": {"before the top": {"r²SCAN+rVV10": 0.18, "r²SCAN": 0.27, "rev-vdW-DF2": 0.22, "PBE0-D3(BJ)": 0.09}, "top": {"r²SCAN+rVV10": 1.77, "r²SCAN": 1.88, "rev-vdW-DF2": 1.71, "PBE0-D3(BJ)": 1.84}, "products": {"r²SCAN+rVV10": 0.09, "r²SCAN": 0.18, "rev-vdW-DF2": 0.22, "PBE0-D3(BJ)": 0.05}}, "barrier_eV": {"r²SCAN+rVV10": 1.59, "r²SCAN": 1.61, "rev-vdW-DF2": 1.49, "PBE0-D3(BJ)": 1.75}, "r²SCAN+rVV10": {"zero-point_energies_to_add_eV": {"before the top": 0.08, "top": 0.03, "products": 0.12}, "top's_imaginary_wavenumber_with_the_rest_of_the_film_held_per_cm": 1181, "bare_film": {"M's_neighbours_Å": "Se 2.36, Se 2.37, Se 2.40, Se 2.42", "X's_neighbours_Å": "Ge 2.38, Ge 2.40", "angles_at_X_from_M_degrees": [94], "distances_Å": {"M–X": 2.4}, "Bader_charges": {"M": 0.96, "X": -0.45}, "gap_at_Γ_eV": {"r²SCAN+rVV10": 0.94, "PBE0-D3(BJ)": 1.97}}, "before the top": {"distances_Å": {"M–X": 2.39, "M–Y": 3.67, "Y–H": 0.75, "X–H": 3.43}, "Bader_charges": {"M": 0.97, "X": -0.46, "Y": -0.03, "H": -0.02}, "Y's_neighbours_Å": "H 0.75", "gap_at_Γ_eV": {"r²SCAN+rVV10": 0.95, "PBE0-D3(BJ)": 1.97}}, "top": {"distances_Å": {"M–X": 2.85, "M–Y": 1.81, "Y–H": 1.0, "X–H": 1.78}, "Bader_charges": {"M": 1.03, "X": -0.42, "Y": -0.28, "H": 0.16}, "gap_at_Γ_eV": {"r²SCAN+rVV10": 0.87, "PBE0-D3(BJ)": 1.91}}, "products": {"distances_Å": {"M–X": 3.8, "M–Y": 1.53, "Y–H": 3.44, "X–H": 1.5}, "Bader_charges": {"M": 1.07, "X": -0.25, "Y": -0.26, "H": 0.01}, "Y's_neighbours_Å": "Ge 1.53", "gap_at_Γ_eV": {"r²SCAN+rVV10": 0.93, "PBE0-D3(BJ)": 1.94}}, "atoms_about_M_at_the_top_Å": "Ge(M) 0.00 0.00 0.00; H(Y) 1.50 -0.65 0.76; H(H) 2.00 0.21 0.70; Se -1.29 -0.20 1.97; Se -0.16 -2.03 -1.32; Se -0.96 1.79 -1.33; Se(X) 2.16 1.86 0.07; Ge -0.01 -2.06 2.83; Ge 3.11 0.79 -1.81; Se 3.38 -1.50 -1.26; Se 2.23 -1.23 3.29", "rates": {"25 °C": {"log10_prefactor_per_s": 13.0, "log10_rate_once_there_per_s": -14.0, "log10_rate_at_1_bar_per_s": -22.7, "its_range_over_the_methods": [-24.5, -21.6], "free_energy_of_reaction_eV": 0.5}, "400 °C": {"log10_prefactor_per_s": 12.1, "log10_rate_once_there_per_s": 0.2, "log10_rate_at_1_bar_per_s": -6.2, "its_range_over_the_methods": [-7.0, -5.7], "free_energy_of_reaction_eV": 0.96}, "900 °C": {"log10_prefactor_per_s": 11.8, "log10_rate_once_there_per_s": 5.0, "log10_rate_at_1_bar_per_s": -0.5, "its_range_over_the_methods": [-1.0, -0.2], "free_energy_of_reaction_eV": 1.56}}}}, {"cell": 3, "atoms_M_and_X": [29, 89], "chosen_for": "being typical", "outcome": "The path has one saddle. With the rest of the film held, the reacting atoms have no unstable vibration at the top, so their softest stands in for it, and any rate is rougher.", "over_the_free_gas_and_the_bare_film_eV": {"before the top": {"r²SCAN+rVV10": 0.59, "r²SCAN": 0.69, "rev-vdW-DF2": 0.59, "PBE0-D3(BJ)": 0.53}, "top": {"r²SCAN+rVV10": 1.81, "r²SCAN": 1.92, "rev-vdW-DF2": 1.62, "PBE0-D3(BJ)": 1.85}, "products": {"r²SCAN+rVV10": 1.3, "r²SCAN": 1.41, "rev-vdW-DF2": 1.23, "PBE0-D3(BJ)": 1.21}}, "barrier_eV": {"r²SCAN+rVV10": 1.21, "r²SCAN": 1.23, "rev-vdW-DF2": 1.04, "PBE0-D3(BJ)": 1.33}, "r²SCAN+rVV10": {"zero-point_energies_to_add_eV": {"before the top": 0.12, "top": 0.09, "products": 0.13}, "bare_film": {"M's_neighbours_Å": "Se 2.38, Ge 2.46, Se 2.48, Ge 2.48", "X's_neighbours_Å": "Ge 2.38, Ge 2.43", "angles_at_X_from_M_degrees": [105], "distances_Å": {"M–X": 2.38}, "Bader_charges": {"M": 0.46, "X": -0.56}, "gap_at_Γ_eV": {"r²SCAN+rVV10": 0.94, "PBE0-D3(BJ)": 1.97}}, "before the top": {"distances_Å": {"M–X": 2.38, "M–Y": 2.91, "Y–H": 0.75, "X–H": 2.62}, "Bader_charges": {"M": 0.47, "X": -0.56, "Y": -0.03, "H": -0.04}, "Y's_neighbours_Å": "H 0.75", "gap_at_Γ_eV": {"r²SCAN+rVV10": 0.95, "PBE0-D3(BJ)": 1.98}}, "top": {"distances_Å": {"M–X": 2.67, "M–Y": 2.3, "Y–H": 2.0, "X–H": 1.48}, "Bader_charges": {"M": 0.47, "X": -0.2, "Y": -0.38, "H": -0.01}, "other_bonds_changed": {"made": {"Ge–H(Y)": 1}, "parted": {"Ge–Se": 1}}, "gap_at_Γ_eV": {"r²SCAN+rVV10": 0.74, "PBE0-D3(BJ)": 1.72}}, "products": {"distances_Å": {"M–X": 3.08, "M–Y": 1.55, "Y–H": 2.28, "X–H": 1.48}, "Bader_charges": {"M": 0.54, "X": -0.25, "Y": -0.3, "H": -0.05}, "Y's_neighbours_Å": "Ge 1.55", "gap_at_Γ_eV": {"r²SCAN+rVV10": 0.95, "PBE0-D3(BJ)": 1.96}}, "atoms_about_M_at_the_top_Å": "Ge(M) 0.00 0.00 0.00; H(Y) -1.38 0.90 -1.61; Ge -0.26 0.01 2.50; Se -1.83 -1.70 -0.52; Ge 2.39 -0.87 -0.39; Se(X) 0.22 2.64 -0.31; H(H) -1.06 2.79 -1.03; Ge -2.92 0.41 -1.47; Ge -0.80 3.69 1.70; Ge -0.49 2.48 -3.93; Se -3.37 3.96 -1.27", "rates": {"25 °C": {"log10_prefactor_per_s": 12.8, "log10_rate_once_there_per_s": -7.7, "log10_rate_at_1_bar_per_s": -24.7, "its_range_over_the_methods": [-26.6, -21.6], "free_energy_of_reaction_eV": 1.71}, "400 °C": {"log10_prefactor_per_s": 12.4, "log10_rate_once_there_per_s": 3.3, "log10_rate_at_1_bar_per_s": -7.4, "its_range_over_the_methods": [-8.2, -6.0], "free_energy_of_reaction_eV": 2.16}, "900 °C": {"log10_prefactor_per_s": 12.2, "log10_rate_once_there_per_s": 6.9, "log10_rate_at_1_bar_per_s": -1.4, "its_range_over_the_methods": [-1.9, -0.6], "free_energy_of_reaction_eV": 2.74}}}}, {"cell": 3, "atoms_M_and_X": [33, 64], "chosen_for": "being typical", "outcome": "The path has one saddle. The barrier counts from another minimum of the molecule's, which lies 0.49 eV under the path's start. The products' lowest form is 0.25 eV under the path's own end.", "over_the_free_gas_and_the_bare_film_eV": {"before the top": {"r²SCAN+rVV10": 0.06, "r²SCAN": 0.16, "rev-vdW-DF2": 0.04, "PBE0-D3(BJ)": -0.02}, "top": {"r²SCAN+rVV10": 2.11, "r²SCAN": 2.21, "rev-vdW-DF2": 2.0, "PBE0-D3(BJ)": 2.15}, "products": {"r²SCAN+rVV10": 1.11, "r²SCAN": 1.2, "rev-vdW-DF2": 1.16, "PBE0-D3(BJ)": 1.14}}, "barrier_eV": {"r²SCAN+rVV10": 2.04, "r²SCAN": 2.05, "rev-vdW-DF2": 1.95, "PBE0-D3(BJ)": 2.17}, "r²SCAN+rVV10": {"zero-point_energies_to_add_eV": {"before the top": 0.08, "top": 0.03, "products": 0.1}, "top's_imaginary_wavenumber_with_the_rest_of_the_film_held_per_cm": 990, "bare_film": {"M's_neighbours_Å": "Se 2.40, Se 2.45, Ge 2.50, Ge 2.52", "X's_neighbours_Å": "Ge 2.40, Ge 2.42", "angles_at_X_from_M_degrees": [96], "distances_Å": {"M–X": 2.4}, "Bader_charges": {"M": 0.44, "X": -0.52}, "gap_at_Γ_eV": {"r²SCAN+rVV10": 0.94, "PBE0-D3(BJ)": 1.97}}, "before the top": {"distances_Å": {"M–X": 2.39, "M–Y": 3.96, "Y–H": 0.75, "X–H": 5.7}, "Bader_charges": {"M": 0.44, "X": -0.52, "Y": -0.01, "H": -0.03}, "Y's_neighbours_Å": "H 0.75", "gap_at_Γ_eV": {"r²SCAN+rVV10": 0.94, "PBE0-D3(BJ)": 1.97}}, "top": {"distances_Å": {"M–X": 2.8, "M–Y": 1.8, "Y–H": 0.97, "X–H": 1.79}, "Bader_charges": {"M": 0.55, "X": -0.48, "Y": -0.28, "H": 0.15}, "gap_at_Γ_eV": {"r²SCAN+rVV10": 0.81, "PBE0-D3(BJ)": 1.8}}, "products": {"distances_Å": {"M–X": 3.83, "M–Y": 1.54, "Y–H": 3.86, "X–H": 1.52}, "Bader_charges": {"M": 0.5, "X": -0.31, "Y": -0.29, "H": 0.02}, "Y's_neighbours_Å": "Ge 1.54", "gap_at_Γ_eV": {"r²SCAN+rVV10": 0.97, "PBE0-D3(BJ)": 1.99}}, "atoms_about_M_at_the_top_Å": "Ge(M) 0.00 0.00 0.00; H(Y) 1.05 -1.18 0.87; H(H) 1.85 -0.67 0.66; Ge -0.25 -0.68 -2.41; Se -1.50 -0.80 1.87; Ge -0.23 2.54 -0.53; Se(X) 2.73 0.57 -0.28; Ge 2.66 2.28 1.37; Ge -0.14 -2.56 3.02; Ge 2.42 -2.26 2.90", "rates": {"25 °C": {"log10_prefactor_per_s": 13.0, "log10_rate_once_there_per_s": -21.6, "log10_rate_at_1_bar_per_s": -28.4, "its_range_over_the_methods": [-30.1, -26.5], "free_energy_of_reaction_eV": 1.49}, "400 °C": {"log10_prefactor_per_s": 12.2, "log10_rate_once_there_per_s": -3.1, "log10_rate_at_1_bar_per_s": -8.7, "its_range_over_the_methods": [-9.5, -7.9], "free_energy_of_reaction_eV": 1.94}, "900 °C": {"log10_prefactor_per_s": 11.9, "log10_rate_once_there_per_s": 3.1, "log10_rate_at_1_bar_per_s": -2.0, "its_range_over_the_methods": [-2.4, -1.5], "free_energy_of_reaction_eV": 2.53}}}}], "run_times": ["r²SCAN+rVV10 relaxation of the film alone, in VASP, 3 runs (104 atoms): 705 to 1,803 s each on 16 vCPUs (AMD EPYC, Intel Xeon).", "a search for the reaction's paths with the learned potential PET-MAD and D3(BJ), 3 runs (106 atoms): 4,304 to 5,219 s each on 8 vCPUs (AMD EPYC, Intel Xeon).", "r²SCAN+rVV10 search for the saddle and its two sides, in VASP, with the learned potential PET-MAD choosing the steps, 7 runs (106 atoms): 6,492 to 29,219 s each on 16 vCPUs (AMD EPYC, Intel Xeon).", "r²SCAN+rVV10 relaxation of the products, in VASP, with the learned potential PET-MAD choosing the steps, 7 runs (106 atoms): 743 to 2,289 s each on 16 vCPUs (AMD EPYC, Intel Xeon).", "single points in r²SCAN+rVV10, then rev-vdW-DF2, then r²SCAN, then PBE0-D3(BJ), in VASP, 22 runs (2 to 106 atoms): 162 to 14,568 s each on 16 vCPUs (AMD EPYC, Intel Xeon).", "r²SCAN+rVV10 vibrations of the reacting atoms, by finite differences, in VASP, 24 runs (104 to 106 atoms): 1,910 to 9,131 s each on 16 vCPUs (AMD EPYC, Intel Xeon).", "r²SCAN+rVV10 single points with no spin, opposed spins and as a triplet, in VASP, 12 runs (106 atoms): 1,356 to 2,766 s each on 16 vCPUs (AMD EPYC, Intel Xeon).", "r²SCAN+rVV10 relaxation of the film once the gas is taken out, in VASP, with the learned potential PET-MAD choosing the steps, 6 runs (104 atoms): 829 to 2,284 s each on 16 vCPUs (AMD EPYC, Intel Xeon).", "r²SCAN+rVV10 relaxation and vibrations of the free gas, in VASP (2 atoms): 198 s on 16 vCPUs (AMD EPYC)."]}